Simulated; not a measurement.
{"formula": "La", "space_group": "P6_3/mmc", "property": "the elastic constants, and the bulk, shear and Young's moduli", "method": {"name": "small strains, starting from the crystal as relaxed in vdW-DF3-opt2", "program": "VASP 6.6.1", "run_in": "vdW-DF3-opt2", "as_run": ["VASP strained the relaxed crystal, in vdW-DF3-opt2."], "in_general": "The cell is strained slightly along each independent direction, its atoms are relaxed, and the elastic constants are read from the stresses, in the ground state's own method and magnetic order. The moduli are Hill's means for a dense polycrystal at 0 K. They say how a perfect crystal gives at first, and nothing of when it yields or breaks. Our DFT code, VASP or ABINIT gives the forces and stresses, and our own scripts fit the constants to them. Outside our DFT code they also relax the atoms, and they correct VASP's stress for its cutoff."}, "notes": ["VASP strained the relaxed crystal, in vdW-DF3-opt2."], "structure": {"cell": {"a": 3.691, "c": 11.81}, "sites": [["La", "2a", 0, 0, 0], ["La", "2c", "1/3", "2/3", 0.25]], "relaxed_in": "vdW-DF3-opt2", "starting_structure": "a measured one from the Crystallography Open Database"}, "values": {"bulk_modulus_in_GPa": 27, "shear_modulus_in_GPa": 18, "Young's_modulus_in_GPa": 44}, "notes_on_the_results": {"notes": ["Elastic constants in GPa (atoms relaxed under strains of about 2%, x along a and y in the plane of a and b): C₁₁ = 53.6, C₁₂ = 19.4, C₁₃ = 10.6, C₃₃ = 59.1, C₄₄ = 15.7.", "A polycrystal, by Hill's mean: bulk modulus 27.5 GPa, shear modulus 17.8 GPa, Young's modulus 44.0 GPa, Poisson's ratio 0.23."]}, "run_times": {"this_calculation": ["The learned potential PET-OMat, finite-difference Hessian to precondition DFT's relaxation, 4 runs (4 atoms): 1 to 8 s each on 4 vCPUs (AMD EPYC), summing to 17 s.", "VASP, vdW-DF3-opt2 relaxation in a fixed cell for the elastic constants, 4 runs (4 atoms, 2,800 k-points): from 2.1 min (1 step) to 29 min (3 steps) on 16 vCPUs (AMD EPYC), summing to 47 min.", "Together these used 13 vCPU-hours."]}}